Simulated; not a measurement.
{"formula": "SrPdZn", "space_group": "Pnma", "property": "optical response and colour of a metal", "method": {"name": "r²SCAN", "program": "dft", "known_error": "In our tests on 21 metals, its reflectance near 633 nm missed the measured one by 4 percentage points in the median, but by 19 to 28 in copper, TiN and AuAl₂, and in an earlier test by 38 in VN."}, "notes": ["The spectrum is that of independent particles, without local fields or spin–orbit coupling. The free electrons' damping isn't calculated, but taken as 0.1 eV. The transitions between bands are smeared by 0.1 eV, and their lifetimes, which would smooth peaks and dips, are left out.", "A reflectance is a flat surface's at normal incidence, and the colour is that of its mirror reflection in daylight. They and ε are means over polarisations. The film is free-standing and has that mean ε, and the sunlight is AM1.5G. The sphere is far smaller than the wavelength, and a value for a range is a mean over photon energy. The dip is the lowest clear local minimum from 390 to 750 nm, and its place is only rough.", "The lowest plasmon is taken as the first energy at which ε₁ rises through zero with an ε₂ under 2, or under 5 if that zero is sharp. The strongest peak of energy loss can lie far higher."], "values": {"unscreened_plasma_energy_of_free_electrons_eV": 4.28, "least_unscreened_plasma_energy_over_polarisations_eV": 3.85, "polarisation_of_plasmon_and_onset": "along b", "lowest_plasmon_eV": 6.7, "interband_onset_eV": null, "reflectance_percent": {"450 nm": 52, "550 nm": 63, "633 nm": 59, "650 nm": 58}, "permittivity_at_633_nm": {"ε1": -6.1, "ε2": 18}, "dip_in_reflectance": {"wavelength_nm": 720, "reflectance_percent": 56}, "interband_ε2": {"0.5 eV": 44, "0.75 eV": 35, "1 eV": 26, "1.25 eV": 21, "1.5 eV": 19, "2 eV": 17, "3 eV": 7.2, "5 eV": 2.8}, "plasmonic_quality_−ε1/ε2_at_633_nm": 0.33, "colour_CIELAB": {"L*": 83, "a*": -4, "b*": 8, "C*": 10}, "sunlight_absorbed_by_an_opaque_piece_percent": 39, "daylight_through_a_10_nm_film_percent": 31, "width_of_hyperbolic_range_eV": 0.0, "absorption_of_a_small_sphere_in_water_um2_per_um3": {"400 to 700 nm": 26, "700 to 1350 nm": 6.6}, "mean_interband_ε2_from_800_to_2500_nm": 29}, "structure": {"cell": {"a": 7.509, "b": 4.557, "c": 7.791}, "sites": [["Sr", "4c", 0.0087, 0.25, 0.1961], ["Pd", "4c", 0.3081, 0.25, 0.9074], ["Zn", "4c", 0.1722, 0.25, 0.5828]], "relaxed_in": "r²SCAN", "starting_structure": "a calculated one from the Materials Cloud three-dimensional crystals database, as copied in the data set Massive Atomic Diversity"}, "ground_state": {"method": "r²SCAN", "program": "dft", "energy_above_hull_meV_per_atom": 0, "magnetic_order": "none"}, "notes_on_the_results": {"notes": ["The free electrons' plasma energy is 4.28 eV (3.8 along a, 4.8 along b and 4.1 along c). The plasmon is given for light polarised along b, where the crystal conducts best. With the transitions between bands, the lowest plasmon lies at 6.70 eV, where that polarisation's ε₁ rises through zero and ε₂, with the free electrons' part, is 1.5. By axis, the lowest plasmons are: 6.85 eV (a zero at 1.65 eV is too damped) along a, 6.70 eV along b and 6.99 eV along c.", "Up to 8 eV, the mean ε₂ of the transitions between bands has a local peak of 3.5 at 5.4 eV. For light polarised along b, the ε₂ of the transitions between bands is already over 1 at 0.3 eV, the lowest energy that is looked at, so no onset is given. A clear window, in which it stays under 1 just above the plasmon, is looked for only where the plasmon lies under 5 eV.", "At 633 nm, by axis, ε is 0.70 + 17i along a, −9.4 + 17i along b and −9.4 + 21i along c. Depending on the polarisation, it reflects 50% along a, 64% along b and 64% along c, a contrast of 14 points.", "Between 0.5 and 5 eV, a small sphere of it in water absorbs with its most prominent peak at 4.76 eV, where its cross-section for each volume is 133 μm² per μm³ and ε is −2.3 + 2.8i for the polarisation that absorbs most. The sphere's plasmon needs ε₁ near −3.5 and a small ε₂.", "From 1.66 eV to 2.06 eV, ε₁ is negative for one polarisation and positive for another, and that is the widest of several such stretches. But to count as hyperbolic it has to be larger in size than ε₂ in both, and no such range is 0.05 eV wide. Within that stretch it comes nearest at 1.80 eV, where ε is 1.3 + 16i along a, −6.4 + 18i along b and −6.3 + 22i along c."]}, "run_times": {"this_property": ["r²SCAN single point with independent-particle optics (12 atoms, 224 k-points, 116 empty bands): 50 min on 4 vCPUs (AMD EPYC)."]}}